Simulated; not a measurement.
{"material": "amorphous SiO₂/largely crystalline HfO₂ with an oxide layer of 75% P and 25% Po", "family": "dipole layers between amorphous silica and largely crystalline hafnia", "design": {"dopant": "P", "codopant": "Po", "share": 25}, "added_cations_1e14_per_cm2": {"P": 5.44, "Po": 1.81}, "method": "Learned potentials made this structure. NEP89 quenched the two films, and PET-MAD relaxed them, and then, with every mass set to 25 u, melted the middle of the stack at 5000 K, held it at 3200 K for 4.5 ps, cooled it to 1400 K in 9 ps and then to 100 K, and relaxed it. r²SCAN at 500 eV (PAW, Γ point, dipole correction) then relaxed it for up to 12 steps, towards 0.12 eV/Å. Atoms tagged 0 stayed where the potentials put them, and those tagged 2 moved as one body. The undoped stacks' and crystalline oxides' values were calculated beforehand in the DFT code, with the same PAW files. A threshold shift is the vacuum step of a blank, which is the same stack with a layer of HfO₂, less this stack's. In trials with P alone, no chain of bonds joined the silica to the hafnia in 3 of 16 cells. The shift of such a cell is that of two separate faces with the oxide between them, and not of a bonded gate stack.", "check_against_measurements": "This method missed its check: for six elements, differences between mean shifts were 0.32 V off, where 0.25 was allowed and predicting no change gives 0.44. That supports a large change's direction, and not its size. The other quantities are unchecked. No measured shift was compared for P. No measured shift was compared for Po.", "limits": "There is no silicon channel, gate metal or fixed charge, and the layer was put at the interface by hand. The potentials have no explicit long-range electrostatics. PET-MAD's energies favour large dipoles more than r²SCAN's do, so it probably exaggerates differences between layers. The slab's free faces can set its gap. The melt's height is fixed by an assumed volume for each oxide, which the added thickness mostly repeats.", "note": "This is one small glass. Its step scatters from glass to glass by 0.6 to 1.2 V, depending on the layer, so only the mean of many is a prediction. A state's shares are as the DFT code divides it among the atoms, and another division would give other shares.", "zero_of_the_shifts": "The blank only adds HfO₂ to HfO₂, which should shift nothing, yet its vacuum step lies 0.26 ± 0.05 V from that of the stack with no layer, for an unknown cause. So the zero of these shifts is unsure by about that much, and those from the blank were mostly more negative than the measured ones.", "threshold_shift_of_all_cells_V": {"mean": -1.216, "standard_error": 0.086, "cells": 121, "mean_from_the_stack_with_no_layer": -0.967}, "r2SCAN": {"vacuum_step_hafnia_less_silica_eV": -0.834, "slab_gap_eV": 2.097, "highest_filled_state_shares": {"O": 0.94, "Si": 0.0, "Hf": 0.06, "P": 0.0, "Po": 0.0}, "lowest_empty_state_shares": {"O": 0.44, "Si": 0.02, "Hf": 0.0, "P": 0.01, "Po": 0.52}, "threshold_shift_V": -0.535, "largest_force_left_eV_per_angstrom": 0.093, "dopants": {"P": {"effective_coordination_number": 3.91, "oxygen_bond_angstrom": 1.541, "share_of_its_oxygens_on_Si": 0.17, "share_of_its_oxygens_on_Hf": 0.65}, "Po": {"effective_coordination_number": 3.11, "oxygen_bond_angstrom": 2.03, "share_of_its_oxygens_on_Si": 0.33, "share_of_its_oxygens_on_Hf": 0.5}}, "Si_O_Si_bridges": 43, "oxygens_on_one_Si": 11, "O_O_bonds": 0}, "structure_from_the_learned_potentials": {"cell_angstrom": [10.5, 10.5, 30.0], "elements": "O O Si O O O O Si Si O O Si O O O Si O O Si Si Si O O Si O O O Si O O Si Si O O O O O Si Si O O O Si Si O O Si O O Si O O O O O O O O O Si O Si Si O O O O Si Si O O Si Hf O O O Hf Hf O O O Hf O Hf O Hf Hf O O Hf Hf O O O O Hf O O O O Hf Hf O Hf Hf O O O O O O O O O Hf Hf Hf Hf O O O O O Hf O O Hf O O O O Hf O O O Hf Hf O O O Hf O O O O P Po O P P P O O O O O Po P O O O O O O O O O O O P O", "tags": "100010111010110001101101111100110011101101010001000101011110010100001000112212121111212222222122211212122112112211121222122111111112122211221221111111111111111111111111111", "positions_angstrom": [[8.316, 0.336, 10.536], [0.514, 7.755, 7.951], [7.578, 5.099, 5.99], [5.448, 2.96, 7.344], [0.093, 9.874, 10.934], [6.96, 9.418, 5.773], [0.373, 2.187, 13.525], [9.653, 2.556, 12.487], [2.61, 0.534, 9.42], [1.35, 4.02, 5.405], [1.516, 10.289, 13.165], [0.034, 3.964, 6.39], [1.175, 1.187, 9.587], [4.786, 2.127, 11.645], [3.249, 5.728, 5.636], [6.077, 6.374, 8.244], [7.47, 6.648, 5.416], [9.974, 5.83, 9.781], [10.053, 0.736, 10.116], [3.808, 7.034, 6.4], [5.584, 3.145, 10.707], [8.247, 2.001, 13.049], [5.039, 7.69, 5.571], [6.681, 1.689, 16.386], [1.092, 5.737, 11.823], [5.778, 10.468, 10.398], [6.777, 2.378, 9.945], [5.376, 5.985, 11.266], [6.71, 7.757, 7.677], [0.316, 5.029, 7.581], [7.009, 0.734, 9.671], [0.943, 9.205, 12.096], [4.504, 6.445, 7.774], [2.979, 3.756, 7.477], [9.667, 4.272, 16.655], [3.254, 0.121, 10.901], [9.553, 4.204, 12.286], [4.164, 3.02, 8.301], [10.051, 5.507, 11.368], [8.772, 6.447, 11.84], [4.05, 3.232, 5.153], [1.973, 6.315, 9.444], [5.555, 2.891, 5.738], [1.506, 1.157, 14.004], [9.461, 0.794, 8.584], [3.743, 1.508, 8.709], [9.966, 0.881, 7.054], [6.057, 6.766, 12.554], [0.534, 10.145, 6.742], [2.902, 4.169, 5.886], [2.411, 9.718, 8.481], [6.056, 6.376, 9.861], [6.595, 4.036, 5.226], [5.994, 4.469, 11.618], [0.008, 2.388, 6.778], [5.364, 10.472, 12.892], [9.034, 9.83, 14.51], [5.961, 3.079, 16.057], [2.014, 8.133, 11.527], [0.559, 6.25, 8.592], [9.084, 4.483, 5.824], [4.728, 0.485, 11.502], [1.488, 8.949, 7.395], [4.572, 3.846, 9.636], [8.576, 0.774, 6.244], [6.12, 1.372, 5.562], [6.996, 5.216, 7.525], [7.029, 0.372, 6.499], [2.246, 6.603, 11.022], [2.605, 8.134, 6.51], [6.599, 0.377, 8.123], [6.583, 7.89, 6.052], [5.028, 9.517, 17.346], [2.652, 9.413, 21.184], [6.489, 5.513, 24.839], [1.57, 0.265, 23.033], [4.416, 3.787, 20.629], [2.681, 9.012, 23.315], [8.216, 2.153, 16.871], [9.347, 3.763, 22.834], [6.719, 8.311, 16.971], [1.85, 5.59, 19.502], [1.824, 0.96, 18.852], [9.591, 3.907, 20.818], [4.046, 2.015, 24.803], [1.921, 9.25, 19.302], [0.094, 0.261, 24.42], [4.1, 0.265, 22.839], [9.295, 2.014, 24.794], [2.684, 2.014, 23.324], [7.931, 5.512, 23.311], [9.294, 5.517, 24.79], [6.49, 9.008, 24.84], [3.127, 2.083, 21.188], [1.238, 2.013, 24.847], [5.345, 0.259, 24.424], [4.097, 3.762, 22.84], [2.783, 7.409, 19.555], [5.446, 7.708, 18.856], [6.816, 3.76, 23.032], [4.535, 7.246, 20.747], [5.344, 7.259, 24.417], [1.049, 3.56, 19.36], [5.345, 3.76, 24.425], [7.932, 2.011, 23.317], [8.285, 5.415, 21.116], [5.452, 5.518, 20.849], [1.567, 3.762, 23.034], [2.922, 5.364, 21.196], [5.316, 9.048, 21.118], [9.344, 7.261, 22.828], [6.817, 0.261, 23.03], [0.258, 5.56, 20.876], [1.554, 0.978, 15.68], [7.282, 0.277, 13.365], [0.092, 3.762, 24.423], [7.066, 1.971, 19.464], [2.681, 5.514, 23.317], [1.236, 5.515, 24.841], [9.348, 0.266, 22.832], [1.076, 8.897, 17.445], [4.095, 7.26, 22.833], [6.489, 2.009, 24.843], [4.28, 0.22, 20.829], [8.199, 2.18, 21.189], [5.768, 3.455, 18.884], [9.28, 10.474, 20.728], [1.964, 7.146, 15.135], [3.502, 4.501, 18.849], [3.348, 2.668, 16.611], [3.892, 9.973, 18.876], [0.092, 7.262, 24.415], [8.246, 8.82, 21.22], [1.564, 7.263, 23.023], [4.047, 9.01, 24.79], [7.931, 9.011, 23.309], [4.839, 4.22, 17.272], [8.172, 0.347, 19.22], [6.815, 7.262, 23.022], [1.238, 9.009, 24.84], [9.266, 7.135, 20.498], [9.296, 9.013, 24.785], [4.045, 5.515, 24.795], [10.433, 2.073, 17.788], [5.594, 1.771, 20.731], [3.086, 1.461, 15.755], [7.634, 5.73, 13.328], [6.094, 0.872, 17.686], [9.262, 3.121, 17.473], [0.837, 2.051, 19.111], [3.048, 6.751, 16.139], [3.069, 1.776, 14.173], [6.276, 5.812, 17.411], [0.059, 6.646, 18.784], [3.969, 0.259, 16.061], [7.936, 7.112, 18.858], [0.241, 7.246, 16.803], [8.993, 8.611, 13.617], [8.554, 7.302, 14.411], [3.847, 7.966, 16.604], [6.751, 0.634, 15.203], [10.013, 2.102, 11.025], [3.78, 6.17, 11.352], [7.901, 8.938, 12.604], [3.95, 5.566, 15.857], [0.019, 1.721, 20.374], [0.073, 9.041, 20.155], [10.385, 8.281, 13.016], [2.04, 6.196, 17.298], [6.645, 7.167, 18.028], [8.687, 3.461, 18.9]]}, "structure_after_r2SCAN": {"cell_angstrom": [10.5, 10.5, 30.0], "elements": "O O Si O O O O Si Si O O Si O O O Si O O Si Si Si O O Si O O O Si O O Si Si O O O O O Si Si O O O Si Si O O Si O O Si O O O O O O O O O Si O Si Si O O O O Si Si O O Si Hf O O O Hf Hf O O O Hf O Hf O Hf Hf O O Hf Hf O O O O Hf O O O O Hf Hf O Hf Hf O O O O O O O O O Hf Hf Hf Hf O O O O O Hf O O Hf O O O O Hf O O O Hf Hf O O O Hf O O O O P Po O P P P O O O O O Po P O O O O O O O O O O O P O", "tags": "100010111010110001101101111100110011101101010001000101011110010100001000112212121111212222222122211212122112112211121222122111111112122211221221111111111111111111111111111", "positions_angstrom": [[8.304, 0.333, 10.516], [0.514, 7.755, 7.951], [7.578, 5.099, 5.99], [5.448, 2.96, 7.344], [0.069, 9.855, 10.873], [6.96, 9.418, 5.773], [0.108, 2.211, 13.521], [9.472, 2.584, 12.408], [2.593, 0.544, 9.406], [1.35, 4.02, 5.405], [1.367, 10.357, 13.135], [0.034, 3.964, 6.39], [1.162, 1.201, 9.58], [4.76, 2.117, 11.651], [3.249, 5.728, 5.636], [6.077, 6.374, 8.244], [7.47, 6.648, 5.416], [9.933, 5.862, 9.751], [10.031, 0.733, 10.106], [3.808, 7.034, 6.4], [5.56, 3.14, 10.717], [8.033, 2.065, 12.913], [5.039, 7.69, 5.571], [6.331, 1.87, 16.332], [1.005, 5.728, 11.82], [5.769, 10.492, 10.437], [6.755, 2.378, 9.951], [5.322, 5.977, 11.26], [6.71, 7.757, 7.677], [0.316, 5.029, 7.581], [6.992, 0.736, 9.676], [0.846, 9.217, 12.102], [4.504, 6.445, 7.774], [2.979, 3.756, 7.477], [9.271, 4.491, 16.554], [3.211, 0.113, 10.881], [9.404, 4.225, 12.201], [4.164, 3.02, 8.301], [9.967, 5.532, 11.334], [8.712, 6.488, 11.828], [4.05, 3.232, 5.153], [1.948, 6.321, 9.473], [5.555, 2.891, 5.738], [1.28, 1.222, 13.974], [9.461, 0.794, 8.584], [3.743, 1.508, 8.709], [9.966, 0.881, 7.054], [6.005, 6.766, 12.544], [0.534, 10.145, 6.742], [2.902, 4.169, 5.886], [2.411, 9.718, 8.481], [6.023, 6.361, 9.862], [6.595, 4.036, 5.226], [5.952, 4.467, 11.62], [0.008, 2.388, 6.778], [5.206, 10.437, 12.914], [8.844, 9.899, 14.48], [5.583, 3.236, 15.968], [1.927, 8.12, 11.594], [0.559, 6.25, 8.592], [9.084, 4.483, 5.824], [4.662, 0.478, 11.504], [1.488, 8.949, 7.395], [4.553, 3.838, 9.64], [8.576, 0.774, 6.244], [6.12, 1.372, 5.562], [6.996, 5.216, 7.525], [7.029, 0.372, 6.499], [2.184, 6.601, 11.061], [2.605, 8.134, 6.51], [6.599, 0.377, 8.123], [6.583, 7.89, 6.052], [4.676, 9.67, 17.294], [2.284, 9.619, 21.102], [6.12, 5.705, 24.763], [1.201, 0.457, 22.957], [4.065, 3.963, 20.555], [2.312, 9.204, 23.239], [7.824, 2.388, 16.89], [8.978, 3.955, 22.758], [6.352, 8.471, 16.852], [1.504, 5.782, 19.436], [1.457, 1.161, 18.747], [9.268, 4.114, 20.769], [3.678, 2.207, 24.727], [1.562, 9.452, 19.236], [-0.274, 0.453, 24.344], [3.731, 0.457, 22.763], [8.926, 2.206, 24.718], [2.315, 2.206, 23.248], [7.562, 5.704, 23.235], [8.925, 5.709, 24.714], [6.122, 9.2, 24.763], [2.774, 2.283, 21.095], [0.869, 2.205, 24.771], [4.977, 0.451, 24.348], [3.728, 3.954, 22.764], [2.419, 7.609, 19.472], [5.1, 7.898, 18.771], [6.447, 3.952, 22.956], [4.173, 7.425, 20.681], [4.975, 7.452, 24.341], [0.711, 3.754, 19.299], [4.976, 3.953, 24.349], [7.564, 2.204, 23.241], [7.941, 5.61, 21.03], [5.1, 5.706, 20.769], [1.198, 3.955, 22.958], [2.583, 5.566, 21.112], [4.962, 9.231, 21.034], [8.976, 7.453, 22.752], [6.448, 0.453, 22.954], [-0.077, 5.758, 20.832], [1.313, 1.058, 15.637], [7.113, 0.343, 13.359], [-0.277, 3.954, 24.346], [6.736, 2.179, 19.381], [2.312, 5.706, 23.241], [0.868, 5.707, 24.765], [8.98, 0.458, 22.756], [0.666, 9.072, 17.393], [3.726, 7.452, 22.757], [6.121, 2.201, 24.767], [3.943, 0.407, 20.758], [7.845, 2.373, 21.103], [5.426, 3.654, 18.801], [8.905, 10.663, 20.653], [1.583, 7.306, 15.058], [3.151, 4.688, 18.764], [3.002, 2.829, 16.568], [3.531, 10.17, 18.797], [-0.277, 7.454, 24.338], [7.883, 9.006, 21.134], [1.195, 7.455, 22.946], [3.678, 9.202, 24.714], [7.562, 9.203, 23.233], [4.491, 4.411, 17.204], [7.804, 0.534, 19.14], [6.446, 7.454, 22.946], [0.87, 9.201, 24.763], [8.904, 7.331, 20.44], [8.927, 9.205, 24.709], [3.676, 5.707, 24.719], [10.086, 2.323, 17.699], [5.252, 1.951, 20.63], [2.815, 1.622, 15.703], [7.577, 5.782, 13.299], [5.739, 1.042, 17.612], [8.901, 3.361, 17.421], [0.484, 2.255, 19.031], [2.656, 6.939, 16.073], [2.792, 1.938, 14.122], [5.93, 5.989, 17.342], [-0.32, 6.793, 18.725], [3.745, 0.45, 15.956], [7.598, 7.325, 18.744], [-0.131, 7.41, 16.794], [8.823, 8.686, 13.57], [8.402, 7.373, 14.371], [3.433, 8.168, 16.548], [6.575, 0.84, 15.145], [9.972, 2.108, 10.994], [3.724, 6.171, 11.373], [7.74, 8.994, 12.555], [3.581, 5.763, 15.817], [-0.345, 1.905, 20.277], [-0.292, 9.244, 20.072], [10.224, 8.36, 12.998], [1.654, 6.377, 17.238], [6.296, 7.351, 17.938], [8.362, 3.715, 18.847]]}, "run_times": ["melt and quench of 2 cells with the learned potential PET-MAD, 64 runs (171 atoms): 2,550 to 6,141 s each on 4 vCPUs (AMD EPYC, Intel Xeon).", "r²SCAN relaxation, 126 runs (171 atoms): 370 to 3,231 s each on 16 vCPUs (AMD EPYC, Intel Xeon).", "HSE06 single point, 4 runs (171 atoms): 713 to 1,000 s each on 16 vCPUs (AMD EPYC)."]}